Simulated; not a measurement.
{"formula": "Mg2ZnGa", "space_group": "P4/mmm", "property": "optical response and colour of a metal", "method": {"name": "r²SCAN", "program": "dft", "known_error": "In our tests on 21 metals, its reflectance near 633 nm missed the measured one by 4 percentage points in the median, but by 19 to 28 in copper, TiN and AuAl₂, and in an earlier test by 38 in VN."}, "notes": ["The spectrum is that of independent particles, without local fields or spin–orbit coupling. The free electrons' damping isn't calculated, but taken as 0.1 eV. The transitions between bands are smeared by 0.1 eV, and their lifetimes, which would smooth peaks and dips, are left out.", "A reflectance is a flat surface's at normal incidence, and the colour is that of its mirror reflection in daylight. They and ε are means over polarisations. The film is free-standing and has that mean ε, and the sunlight is AM1.5G. The sphere is far smaller than the wavelength, and a value for a range is a mean over photon energy. The dip is the lowest clear local minimum from 390 to 750 nm, and its place is only rough.", "The lowest plasmon is taken as the first energy at which ε₁ rises through zero with an ε₂ under 2, or under 5 if that zero is sharp. The strongest peak of energy loss can lie far higher. Over 8 eV ε₁ often grazes zero, so the plasmon can be many eV wide, and another zero could have counted. Its energy hasn't been tested against measurement."], "structure": {"cell": {"a": 3.348, "c": 6.418}, "sites": [["Mg", "2g", 0, 0, 0.2449], ["Zn", "1c", 0.5, 0.5, 0], ["Ga", "1d", 0.5, 0.5, 0.5]], "relaxed_in": "r²SCAN", "starting_structure": "a calculated one from the Alexandria database"}, "values": {"unscreened_plasma_energy_of_free_electrons_eV": 9.53, "least_unscreened_plasma_energy_over_polarisations_eV": 9.05, "polarisation_of_plasmon_and_onset": "none, as they are those of the mean ε", "lowest_plasmon_eV": 12.58, "interband_onset_eV": null, "reflectance_percent": {"450 nm": 70, "550 nm": 75, "633 nm": 91, "650 nm": 91}, "permittivity_at_633_nm": {"ε1": -25, "ε2": 6.5}, "dip_in_reflectance": {"wavelength_nm": 520, "reflectance_percent": 56}, "interband_ε2": {"0.5 eV": 75, "0.75 eV": 55, "1 eV": 31, "1.25 eV": 21, "1.5 eV": 13, "2 eV": 5.0, "3 eV": 15, "5 eV": 1.5}, "plasmonic_quality_−ε1/ε2_at_633_nm": 3.8, "colour_CIELAB": {"L*": 90, "a*": 14, "b*": 6, "C*": 15}, "sunlight_absorbed_by_an_opaque_piece_percent": 14, "daylight_through_a_10_nm_film_percent": 34, "width_of_hyperbolic_range_eV": 0.0, "absorption_of_a_small_sphere_in_water_um2_per_um3": {"400 to 700 nm": 10, "700 to 1350 nm": 0.84}, "mean_interband_ε2_from_800_to_2500_nm": 35}, "ground_state": {"method": "r²SCAN", "program": "dft", "energy_above_hull_meV_per_atom": 73, "magnetic_order": "none"}, "notes_on_the_results": {"notes": ["The free electrons' plasma energy is 9.53 eV (9.8 across c and 9.0 along c). With the transitions between bands, the lowest plasmon lies at 12.58 eV, where the mean ε₁ rises through zero and ε₂, with the free electrons' part, is 0.26.", "Up to 8 eV, the mean ε₂ of the transitions between bands has a local peak of 20 at 2.7 eV. It is already over 1 at 0.3 eV, the lowest energy that is looked at, so no onset is given. A clear window, in which it stays under 1 just above the plasmon, is looked for only where the plasmon lies under 5 eV.", "At 633 nm, depending on the polarisation, it reflects 92% across c and 88% along c, a contrast of 4 points.", "Between 0.5 and 5 eV, a small sphere of it in water absorbs with its most prominent peak at 2.34 eV, where its cross-section for each volume is 24 μm² per μm³ and ε is −6.7 + 7.8i for the polarisation that absorbs most. By 5 eV that cross-section has risen further, to 84. The sphere's plasmon needs ε₁ near −3.5 and a small ε₂.", "The remaining notes are on the crystal's structure and ground state.", "Another structure of this formula, one from Alexandria in space group P2_1/m, lies 44 meV per atom below the crystal."]}, "run_times": {"this_property": ["r²SCAN single point with independent-particle optics (4 atoms, 810 k-points, 405-point k-mesh for the optics, 46 bands, k·p interpolation between the k-points): 34 s on 4 vCPUs (Intel Xeon)."]}}